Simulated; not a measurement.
{"formula": "Sr2FeSnO6", "space_group": "Fm-3m", "property": "band gap", "method": {"name": "HSE06, without phonons or spin–orbit coupling", "program": "dft", "known_error": "In our tests HSE06 and r²SCAN disagreed on which magnets are half-metals, as on Co₂MnSi and Co₂FeSi, and we have no test of one spin's gap against measurement."}, "notes": ["HSE06 exaggerates a metal's splitting of the spins, and can make a half-metal of one that really has no such gap, or no moments.", "The calculation keeps the crystal's symmetry, so it could miss a gap that needs orbitals or charges to order, or atoms to pair.", "The remaining notes are on the crystal's structure and ground state.", "r²SCAN+U can choose the wrong magnetic order, or give one to a crystal that really has none."], "caution": "The crystal's structure or ground state is in some doubt; see the notes after the results.", "structure": {"cell": {"a": 7.924}, "sites": [["Sr", "8c", 0.25, 0.25, 0.25], ["Fe", "4a", 0, 0, 0], ["Sn", "4b", 0.5, 0.5, 0.5], ["O", "24e", 0.2439, 0, 0]], "relaxed_in": "r²SCAN+U (U = 2.5 eV on Fe)", "starting_structure": "a calculated one from the Alexandria database"}, "values": {"band_gap_eV": 0.0, "gap_of_one_spin_eV": 3.31, "sizes_of_the_largest_moments_within_atomic_spheres_μB": {"Fe": 3.6}}, "ground_state": {"method": "r²SCAN+U", "program": "dft", "energy_above_hull_meV_per_atom": 61, "band_gap_eV": 0.0, "band_gap_with_spin_orbit_eV": 0.0, "magnetic_order": "ferromagnetic"}, "notes_on_the_results": {"notes": ["It is a half-metal in HSE06: the minority spin has a gap of 3.31 eV, with the Fermi level about 0.8 eV above the gap's lower edge.", "In r²SCAN+U it is a half-metal too.", "The remaining notes are on the crystal's structure and ground state.", "Another structure of this formula, one from the Materials Project in space group Cmmm, lies 20 meV per atom below the crystal.", "The Fe ions lie on a symmetry axis and, by a rough count from the net moment, may have their d level partly filled, and no run started from a Jahn–Teller distortion that alternates from ion to ion. So r²SCAN+U could have missed a gap that needs such a distortion, or an order of the orbitals or charges.", "The crystal comes out as a metal with its U, which suits insulators: a U favours moments, and an order of charges or orbitals that would open a gap can be missed."]}, "run_times": {"this_property": ["HSE06 single point with band energies, 2 runs (10 atoms, 5×5×5 k-mesh, bands at 7 k-points, spin-polarised): 1.9 to 2.0 min each on 16 vCPUs (AMD EPYC).", "PBEsol+U single point, 6 runs (10 atoms, 3×3×3 k-mesh, spin-polarised): 5 to 8 s each on 4 vCPUs (AMD EPYC), summing to 37 s.", "PBEsol+U search for the lowest filling of the orbitals (10 atoms, 3×3×3 k-mesh, spin-polarised, light settings): 8 s on 4 vCPUs (AMD EPYC).", "Together these used 65 vCPU-minutes."]}}